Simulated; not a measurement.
{"formula": "CsAuSnS3", "space_group": "C2/m", "property": "relaxed structure and formation energy", "method": {"name": "r²SCAN+rVV10", "program": "dft"}, "notes": ["A learned potential took the relaxation's first steps, and DFT finished it. No distortion of lower symmetry was looked for, except any that an order of spins or orbitals brings, so the crystal may be unstable against one.", "The values with spin–orbit coupling rest on a further run, with no atom moved. All the others leave it out.", "The hull is built from a list of measured and predicted phases of these elements, in the same method. Most of those were relaxed by a learned potential and then loosely by DFT, which in a few left the potential's cell as it was.", "In our tests the cohesive energies of 22 transition metals missed by 0.4 eV per atom on average, and a compound carries its elements' errors in proportion.", "A label such as S1 counts that element's sites, in the structure's order.", "The formation energy is relative to bcc Cs, fcc Au, grey Sn and orthorhombic S₈.", "Our list of phases has no other structure of this formula, so none was compared.", "The gap in r²SCAN+rVV10 is typically 20 to 30% too narrow, by our tests."], "structure": {"cell": {"a": 13.696, "b": 7.508, "c": 7.73, "beta": 114.17}, "sites": [["Cs", "4i", 0.1599, 0, 0.7631], ["Au", "4g", 0, 0.2204, 0], ["Sn", "4i", 0.4221, 0, 0.6178], ["S", "4i", 0.3827, 0, 0.2772], ["S", "8j", 0.1348, 0.2251, 0.3002]], "relaxed_in": "r²SCAN+rVV10", "before_relaxation": {"source": "a calculated one from the Alexandria database", "space_group": "C2/m", "cell": {"a": 14.342, "b": 7.717, "c": 8.085, "beta": 114.62}, "sites": [["Cs", "4i", 0.1669, 0, 0.7497], ["Au", "4g", 0, 0.2288, 0], ["Sn", "4i", 0.4317, 0, 0.625], ["S", "4i", 0.3819, 0, 0.2908], ["S", "8j", 0.1253, 0.2319, 0.2964]]}}, "values": {"formation_energy_eV_per_atom": -0.737, "energy_above_hull_meV_per_atom": 23, "cohesive_energy_eV_per_atom": 3.62, "band_gap_eV": 1.91, "gap_is_direct": false, "least_direct_gap_eV": 2.0, "density_g_per_cm3": 4.99, "volume_Å3_per_atom": 30.22, "magnetic_order": "none", "formation_energy_with_spin_orbit_eV_per_atom": -0.729, "band_gap_with_spin_orbit_eV": 1.85, "least_direct_gap_with_spin_orbit_eV": 1.93, "dimensions_of_bonding": 3, "is_polar": false, "nearest_neighbours_Å": {"Au–S": 2.3, "Sn–S": 2.38, "Cs–S": 3.68}, "neighbours": {"Cs": "9 S at 3.68 to 4.22 Å, 2 Au at 3.76 Å and 1 Sn at 4.18 Å [2 more S at 4.62 Å]", "Au": "2 S at 2.30 Å (178° apart)", "Sn": "4 S (2 at 2.38 and 2 at 2.46 Å) [SnS₄ tetrahedron, angles 95 to 120°]", "S1": "2 Sn at 2.46 Å (85° apart) and 3 Cs (2 at 3.79 and 1 at 3.90 Å)", "S2": "1 Au at 2.30 Å, 1 Sn at 2.38 Å (Au–S–Sn 94°) and 3 Cs (1 at 3.68, 1 at 3.84 and 1 at 4.22 Å)"}, "shortest_distances_of_other_pairs_Å": {"Au–Au": 3.31, "Sn–Sn": 3.32, "Au–Sn": 3.42}, "lowest_mixture_of_other_formulas": [{"formula": "Cs2Au2SnS4", "space_group": "Fddd", "share_of_atoms": 0.75, "formation_energy_eV_per_atom": -0.838, "structure_is_from": "the Materials Project"}, {"formula": "SnS2", "space_group": "P-3m1", "share_of_atoms": 0.25, "formation_energy_eV_per_atom": -0.521, "structure_is_from": "the Materials Project"}], "energy_above_that_mixture_meV_per_atom": 23}, "notes_on_the_results": {"notes": ["Through its 4 S, Sn shares an edge with 1 Sn. That count leaves out Cs and Au.", "The relaxed crystal is itself among the listed phases, one from Alexandria.", "No moments survive from a start with parallel spins.", "The band gap is indirect, from a point near k = (0.07, 0, −0.14) to the zone-boundary point k = (0, 0, 0.5). The least direct gap lies at a point near k = (0.22, 0, −0.44). Here k is in the reciprocal axes of the conventional cell."], "on_the_method": {"known_error": "On compounds with a large volume per atom in our tests, it missed measured formation enthalpies by 0.06 eV per atom and volumes by 1.7% on average. Its competing phases and elements may have used any of our builds. Put on one zero, their energies agreed within 0.13 meV per atom in nine of ten, but about one magnetic run in fifty ended in another state."}}, "run_times": {"relaxation_and_ground_state": ["The learned potential PET-MAD, first guess at the structure, which DFT may not use (12 atoms): 15 s on 4 vCPUs (Intel Xeon).", "r²SCAN+rVV10 single point, 3 runs (12 atoms): from 5 s (3×3×3 k-mesh) to 16 s (120 k-points) on 4 vCPUs, summing to 33 s.", "r²SCAN+rVV10 relaxation (12 atoms, 3×3×3 k-mesh, 6 steps): 23 s on 4 vCPUs (Intel Xeon 6975P-C).", "r²SCAN+rVV10 single point with band energies, 4 runs (12 atoms, 3×3×3 k-mesh): from 12 s (bands at 40 k-points) to 90 s (bands at 49 k-points) on 4 vCPUs, summing to 2.5 min.", "r²SCAN+rVV10+SOC single point with band energies (12 atoms, 3×3×3 k-mesh, bands at 13 k-points): 39 s on 4 vCPUs (Intel Xeon 6975P-C).", "Together these used 17 vCPU-minutes."]}}